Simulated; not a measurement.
{"formula": "BaLaZnRuO6", "space_group": "I-4", "property": "refractive index and optical absorption", "method": {"name": "r²SCAN by independent particles, moved to HSE06's gap, without excitons, local fields, phonons or spin–orbit coupling", "program": "dft", "known_error": "We have no test on magnets, and in our tests on 54 other crystals with direct gaps over 1.2 eV, it missed the refractive index measured below the gap by 3% on average."}, "notes": ["In a magnet one shift for all transitions is crude, and those within an ion's own shell, which colour many such crystals, are missing. r²SCAN misplaces the f levels of La, so the transitions from or to them are unreliable.", "The onsets share the error of HSE06's gap. In our one test on a magnet of a 4d or 5d metal HSE06's gap was about 2 eV wider than the measured one, and in 44 magnetic insulators of 3d metals it missed by 0.7 eV on average.", "The remaining notes are on the crystal's structure and ground state.", "r²SCAN can choose the wrong magnetic order, or give one to a crystal that really has none."], "caution": "Some of these results are doubtful; see the notes after them.", "values": {"refractive_index_at_long_wavelengths": 2.37, "electronic_permittivity": 5.63, "refractive_index_at_589_nm": 2.52, "birefringence_at_long_wavelengths": 0.026, "birefringence_at_589_nm": 0.027, "abbe_number": null, "onset_of_direct_absorption_at_1_per_μm_eV": 2.81, "onset_above_band_gap_eV": 0.18, "onset_of_direct_absorption_at_10_per_μm_eV": 3.02, "direct_absorption_at_589_nm_per_μm": 0, "efficiency_of_an_ideal_solar_cell_0.5_μm_thick_by_direct_absorption_percent": 6.9}, "structure": {"cell": {"a": 5.602, "c": 8.131}, "sites": [["Ba", "2a", 0, 0, 0], ["La", "2b", 0, 0, 0.5], ["Zn", "2c", 0, 0.5, 0.25], ["Ru", "2d", 0, 0.5, 0.75], ["O", "4f", 0, 0.5, 0.5089], ["O", "8g", 0.1961, 0.2112, 0.7329]], "relaxed_in": "r²SCAN", "starting_structure": "a calculated one from the Materials Project"}, "ground_state": {"method": "r²SCAN", "program": "dft", "energy_above_hull_meV_per_atom": 21, "magnetic_order": "antiferromagnetic"}, "notes_on_the_results": {"notes": ["Every transition is moved up by 1.30 eV, which makes the least direct gap 2.68 eV, as in HSE06. The band gap in HSE06 is 2.63 eV, and without phonons nothing is absorbed between the two.", "The transition across r²SCAN's least direct gap is weak: its Kane energy 2|p|²/m is 0.01 eV, as a mean over polarisations (0.02 across c and 0.00 along c). The first transition at that point whose mean Kane energy is 1 eV or more lies 3.01 eV higher.", "Some polarisation reaches 1 per μm at 2.76 eV, and at 2.87 eV all of them do, a spread of 0.11 eV. By axis, it is first reached at 2.79 eV across c and 2.87 eV along c.", "Up to 10 eV, the mean ε₂, smoothed by 0.1 eV, has 5 peaks, of which the lowest in energy and the most prominent are 3.3 at 3.1 eV, 5.0 at 4.6 eV, 6.1 at 5.9 eV and 5.6 at 6.7 eV.", "The mean index rises by 0.1701 from 656 to 486 nm, for an Abbe number of 9.0, which doesn't count, since the crystal absorbs at or near those wavelengths.", "Sunlight (AM1.5G) offers 4.7 mA/cm² above the band gap of 2.63 eV, of which a film 500 nm thick on a mirror, with no reflection at its front, absorbs 3.3. With only the radiative loss of a perfect absorber with that gap, a film's efficiency would be 6.9%.", "The order of its spins splits polarisations that the given structure makes alike, so the spread of the onsets is unsure, and the birefringence may owe something to that order.", "The remaining notes are on the crystal's structure and ground state.", "Without a U, the gap in r²SCAN of a compound with moments on an open d shell can be several times too narrow.", "The ground state leaves out spin–orbit coupling, which is strong on Ru, and can change or remove the moments, and with them the order and any gap."]}, "run_times": {"this_property": ["HSE06 single point with band energies (20 atoms, 30 k-points, bands at 6 k-points, spin-polarised): 69 s on 16 vCPUs (AMD EPYC).", "r²SCAN single point with independent-particle optics (20 atoms, 216 k-points, 186 bands, k·p interpolation between the k-points, spin-polarised): 2.5 min on 16 vCPUs (AMD EPYC).", "r²SCAN single point with independent-particle optics (20 atoms, 216 k-points, 1 k-point for the optics, 70 empty bands, spin-polarised): 1.9 min on 16 vCPUs (AMD EPYC).", "Together these used 89 vCPU-minutes."]}}